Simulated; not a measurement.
{"formula": "Rb6ZnFeO5", "space_group": "Cm", "property": "refractive index and optical absorption", "method": {"name": "r²SCAN+U by independent particles, moved to HSE06's gap, without excitons, local fields, phonons or spin–orbit coupling", "program": "dft", "known_error": "We have no test on magnets, and in our tests on 54 other crystals with direct gaps over 1.2 eV, it missed the refractive index measured below the gap by 3% on average."}, "notes": ["In a magnet one shift for all transitions is crude, and those within an ion's own shell, which colour many such crystals, are missing.", "The onsets share the error of HSE06's gap. In our tests on 44 magnetic insulators of 3d metals, HSE06 missed the measured gap, mostly an edge of absorption, by 0.7 eV on average, and was usually too wide.", "The remaining notes are on the crystal's structure and ground state.", "In our tests on oxides, the gap in r²SCAN with a U missed measured ones by 0.5 eV on average, and was about as often too wide as too narrow.", "r²SCAN+U can choose the wrong magnetic order, or give one to a crystal that really has none."], "structure": {"cell": {"a": 7.136, "b": 11.894, "c": 6.908, "beta": 93.73}, "sites": [["Rb", "2a", 0, 0, 0], ["Rb", "2a", 0.2913, 0, 0.6476], ["Rb", "4b", 0.1298, 0.2613, 0.326], ["Rb", "4b", 0.1374, 0.2885, 0.8235], ["Zn", "2a", 0.4268, 0, 0.1547], ["Fe", "2a", 0.8293, 0, 0.52], ["O", "2a", 0.5859, 0, 0.3905], ["O", "4b", 0.338, 0.1368, 0.0498], ["O", "4b", 0.4421, 0.3652, 0.6005]], "relaxed_in": "r²SCAN+U (U = 2.5 eV on Fe)", "starting_structure": "a calculated one from the Open Quantum Materials Database"}, "values": {"refractive_index_at_long_wavelengths": 1.78, "electronic_permittivity": 3.15, "refractive_index_at_589_nm": 1.86, "refractive_index_at_589_nm_by_polarisation": {"at 26° from a": 1.83, "along b": 1.86, "at 30° from c": 1.89}, "birefringence_at_long_wavelengths": 0.029, "birefringence_at_589_nm": 0.054, "abbe_number": null, "onset_of_direct_absorption_at_1_per_μm_eV": 2.43, "onset_above_band_gap_eV": 0.19, "onset_of_direct_absorption_at_10_per_μm_eV": 3.99, "direct_absorption_at_589_nm_per_μm": 0, "efficiency_of_an_ideal_solar_cell_0.5_μm_thick_by_direct_absorption_percent": 12.1}, "ground_state": {"method": "r²SCAN+U", "program": "dft", "energy_above_hull_meV_per_atom": 5, "magnetic_order": "antiferromagnetic"}, "notes_on_the_results": {"notes": ["Every transition is moved up by 0.61 eV, which makes the least direct gap 2.32 eV, as in HSE06. The band gap in HSE06 is 2.23 eV, and without phonons nothing is absorbed between the two.", "The transition across r²SCAN+U's least direct gap is weak: its Kane energy 2|p|²/m is 0.14 eV, as a mean over polarisations. No transition at that point up to 3.0 eV higher has a mean Kane energy of 1 eV.", "Some polarisation reaches 1 per μm at 2.37 eV, and at 2.85 eV all of them do, a spread of 0.48 eV. The first polarisation lies along b and the last at 40° from c, 90° apart.", "Up to 9 eV, the mean ε₂, smoothed by 0.1 eV, has 5 peaks, of which the lowest in energy and the most prominent are 0.91 at 3.6 eV, 1.2 at 4.1 eV, 2.6 at 5.6 eV and 2.2 at 8.0 eV.", "The mean index rises by 0.0851 from 656 to 486 nm, for an Abbe number of 10.1, which doesn't count, since the crystal absorbs at or near those wavelengths.", "Sunlight (AM1.5G) offers 10.0 mA/cm² above the band gap of 2.23 eV, of which a film 500 nm thick on a mirror, with no reflection at its front, absorbs 6.8 by direct transitions. With only the radiative loss of a perfect absorber with that gap, a film's efficiency would be 12.1%."]}, "run_times": {"this_property": ["HSE06 single point with band energies (26 atoms, 18 k-points, bands at 4 k-points, spin-polarised): 1.7 min on 32 vCPUs (Intel Xeon).", "r²SCAN+U single point with independent-particle optics (26 atoms, 80 k-points, 20-point k-mesh for the optics, 231 bands, k·p interpolation between the k-points, spin-polarised): 3.3 min on 16 vCPUs (Intel Xeon).", "r²SCAN+U single point with independent-particle optics (26 atoms, 80 k-points, 1 k-point for the optics, 54 empty bands, spin-polarised): 90 s on 16 vCPUs (Intel Xeon).", "Together these used 2.2 vCPU-hours."]}}